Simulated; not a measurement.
{"what": "the C 1s, Zr 3d, Ti 2p and O 1s XPS lines at a defect", "defect": "C in place of O", "place": "1.4 Å from the electrode's outer plane at interface 2", "stack": "orthorhombic Hf₀.₅Zr₀.₅O₂ between TiN(111) electrodes with 5.6 more O per nm²", "series": ["XPS lines: C in place of O, in a stack of orthorhombic Hf₀.₅Zr₀.₅O₂ between TiN(111) electrodes with 5.6 more O per nm², by its depth", "XPS lines: Impurities in place of O at interface 2, in a stack of orthorhombic Hf₀.₅Zr₀.₅O₂ between TiN(111) electrodes with 5.6 more O per nm², by the element", "XPS lines: C in place of O at the interface, for orthorhombic Hf₀.₅Zr₀.₅O₂ between electrodes, by the electrode"], "model": "The clean cell has 374 atoms and an area of 160 Å², with sides of 15.2 and 10.5 Å. It repeats the electrode and the oxide with no vacuum, so it's a shorted capacitor with two interfaces, whose outer planes of metal are 18.1 Å apart. The electrode is 7 atomic planes of rock-salt TiN(111), ending in Ti. It's strained by +1.6% and +1.3% in the plane, to fit the oxide, which has r²SCAN's lattice. The oxide has 9 O atoms beyond its formula for each interface. Its interior is polarised across the layers, from interface 2 towards interface 1, and its planes of Hf and Zr alternate. From interface 1 to 2, its planes of 12 cations have 20, 24, 25, 24, 24, 24 and 21 O atoms before, between and after them. The oxide's first layer at interface 1 is polarised the other way, which makes a head-to-head wall about 5 Å in, with an extra O atom. The learned potential PET-MAD annealed its faces from 2200 K, with springs that kept the electrode whole and the layers from mixing. r²SCAN took the lowest of 3 such stacks, tried 14 local disturbances on it (none of the last round lowered it by over 0.06 eV), and relaxed its atoms and period. It is one model, and a real interface has many structures. The Zr atoms at the head-to-head wall can trap electrons, which then count in the charge state of a defect beside them.", "method": "XPS binding energies by ΔSCF in VASP 6.6.1, with plane waves to 420 eV and PAW potentials, in the meta-GGA r²SCAN, the meta-GGA LAK and the GGA PBEsol, each self-consistent. A binding energy is the total energy with one core electron taken from one atom, less the ground state's, with the atoms held. The valence electrons relax about the hole. The hole is spherical and has no spin, and the other core electrons are frozen, so there are no multiplets, spin–orbit splittings, satellites or widths. The structures were relaxed beforehand in our DFT code's r²SCAN. The runs have the one k-point (¼, ¼, 0), 0.2 eV of Gaussian smearing and no spin. The electron goes to the Fermi level, so the cell stays neutral. The hole's periodic images are removed by this study's own model of a Gaussian charge between grounded plates, with the oxide's calculated optical permittivity. The metal's electrons screen the hole, partly on its own atom, whose gain is counted in the bands within about 1 eV of the Fermi level. Holes are made only in the metal and within about 5.5 Å of it, since in so small a cell a further one and its images can pull the oxide's conduction band down to the Fermi level. The defect has the lowest form that a search found near its site, from starts that were built by rule or proposed by learned potentials. It's named as it was built, and its bonds show what it became. Only a few of the added and near atoms have a hole. Most near ones were picked for a bond to an added atom or for the largest change of their potential in our DFT code, so they aren't typical. The Fermi level sets its charge. Its own images are removed by that model too, with the static permittivity and a charge that is fitted to the far atoms' levels. The PAW files are C, Hf_sv_GW, N, O, Ti_sv and Zr_sv. Where mixing didn't settle, a run went on by direct minimisation, and any error from FEXCP is that first try's.", "known_errors": "Against measurements, this study's HSE06 values (r²SCAN's at metals) were off on average by 0.32 eV (28.4%) in 55 shifts of atoms at interfaces or defects (with the right sign in 50 of the 51 of 0.3 eV or more), 0.33 eV (12.1%) in 16 shifts between layers (with the right sign in 16 of the 16 of 0.3 eV or more) and 0.42 eV (42% of a typical shift of 1 eV) in 38 lines counted from another element's or from a metal's Fermi level. Our marks are 25% with nine right signs in ten for each of the first two groups, and 0.5 eV for the third. By those, the first misses. Without GeO₂'s values, whose miss led us to change Ge's PAW file, the first group was 0.29 eV (26.6%) off, and the first misses. 49 more measured values have no calculated one. A measured peak's assignment to a bonding is itself often inferred, and some were measured on another shell, as Ga's and Ge's 3d. Of the shifts in the first two groups, O's 12 were 0.50 eV (32.1%) off. As a test of the frozen core, HSE06's shifts between gas molecules were set against all-electron ΔSCF in PySCF: C 1s was, on average over 6 shifts, 0.09 eV (2%) off, mostly too large; Zr 3d was, in one shift, 0.09 eV (4%) too large; Ti 2p was, in one shift, 0.29 eV (7%) too large; O 1s was, on average over 15 shifts, 0.02 eV (1%) off. The oxide's binding energies include this model's interface dipole, and are probably too high: against 18 measurements, such stacks' barriers for electrons in our DFT code's HSE06 were 0.8 eV off on average (25%) with oxidised interfaces and 1.3 eV (42%) with stoichiometric ones, mostly too low. In r²SCAN, in two stacks on Ru, a 4 × 4 mesh of k-points lowered the metal's line by 0.12 to 0.13 eV, which can be most of a metal atom's shift, and six of the oxide's by up to 0.06 eV (6% of a shift of 1 eV). In four stacks, twice the area moved eight of the oxide's lines by −0.07 to +0.12 eV. It raised most those whose hole draws part of an electron into the oxide, as happens where the barrier is low. ", "notes": ["The oxide's first layer at interface 1 is polarised the other way, which makes a head-to-head wall about 5 Å in, with an extra O atom. The Zr atoms at the head-to-head wall can trap electrons, which then count in the charge state of a defect beside them.", "No value is given where the hole and its periodic images pull an empty level of the oxide down to the Fermi level, and so draw electrons from the metal, which sudden photoemission need not do. That is so in r²SCAN, LAK and PBEsol for Zr199 in the clean stack, Zr193 in the clean stack, Zr194 in the clean stack, O186 in the clean stack and O174 in the clean stack, and in r²SCAN for Zr339 in the clean stack, and in LAK for Zr339 with the defect.", "A hole within 3.5 Å of the metal can take much of an electron from it. Its value is then that of this well-screened state, which lies up to about 1 eV under the poorly screened one, may hold only part of the line's intensity, and doesn't count in a mean line. That is so in LAK and PBEsol for Zr339 in the clean stack, and in r²SCAN and PBEsol for Zr339 with the defect."], "conventions": "A shift is positive where the binding energy is higher, and counts from a layer's mean line in the clean stack: Zr 3d and O 1s from that of the orthorhombic Hf₀.₅Zr₀.₅O₂ and Ti 2p from that of the electrode. A mean line is that of the layer's regular inner atoms, with their mean initial state and the mean screening of up to three of them. In the oxide they are those 3 to 5.5 Å from the metal, which screens them more than it would a thick film, and so unevenly that this zero is uncertain by a few tenths of an eV. A shift's initial-state part is that of the core's Kohn–Sham level in the ground state, and its final-state part is the rest, which comes from how the hole is screened. Each binding energy is calculated as a difference from the same line in a gas, and put on an absolute scale by the measured C 1s at 290.91 eV in CH₄ (as given in Huang, J. Chem. Theory Comput., 20, 7990, 2024), Ti 2p₃/₂ at 465.4 eV in TiCl₄ (as given in Kahk, Faraday Discuss., 236, 364, 2022) and O 1s at 539.9 eV in H₂O (as given in Huang, J. Chem. Theory Comput., 20, 7990, 2024). A shift uses no measured value. Bader charges are our DFT code's, in r²SCAN, without the hole. Atoms keep their numbers in the clean stack. A depth counts from the plane that divides two layers, which an interface's own atoms can lie on either side of. Added atoms follow the last. A change is an atom's binding energy with the defect, less its own in the clean stack. Places in Å count from the defect's centre, with z across the layers.", "mean_lines_of_the_clean_stack": [{"line": "Ti 2p", "layer": "electrode", "inner_atoms": 40, "of_which_a_hole_counts_in_the_mean": 1, "shift_eV": "the zero", "Ti 2p₃/₂ binding energy from the Fermi level, eV": {"r²SCAN": 455.15, "LAK": 455.02, "PBEsol": 455.59}, "standard_deviation_of_their_initial_state_shifts_in_PBEsol_eV": 0.03}, {"line": "Zr 3d", "layer": "orthorhombic Hf₀.₅Zr₀.₅O₂", "inner_atoms": 12, "of_which_a_hole_counts_in_the_mean": 0, "shift_eV": "the zero", "standard_deviation_of_their_initial_state_shifts_in_PBEsol_eV": 0.15}, {"line": "O 1s", "layer": "orthorhombic Hf₀.₅Zr₀.₅O₂", "inner_atoms": 49, "of_which_a_hole_counts_in_the_mean": 1, "shift_eV": "the zero", "O 1s binding energy from the Fermi level, eV": {"r²SCAN": 531.78, "LAK": 531.75, "PBEsol": 531.77}, "standard_deviation_of_their_initial_state_shifts_in_PBEsol_eV": 0.37, "part of the line that is screening by the other layers, in the continuum model, eV": -0.31}], "the_same_atoms_in_the_clean_stack": [{"atom": "Zr339", "place": "2.8 Å into the orthorhombic Hf₀.₅Zr₀.₅O₂ from the electrode's outer plane at interface 2", "bonds_angstrom": {"O325": 2.063, "O328": 2.116, "O351": 2.124, "O320": 2.127, "O356": 2.214, "O366": 2.315, "O316": 2.345}, "bader_charge": 2.66, "Zr 3d binding energy from the Fermi level, less that of gaseous ZrF₄ from the vacuum, eV": {"LAK": -8.84, "PBEsol": -8.82}}, {"atom": "Ti11", "place": "in the electrode's outer plane at interface 2", "bonds_angstrom": {"N29": 2.07, "N33": 2.077, "N28": 2.086, "O369": 2.176, "O355": 2.178, "O351": 2.257}, "bader_charge": 1.81, "Ti 2p shift, eV": {"r²SCAN": -0.08, "LAK": -0.1, "PBEsol": -0.04}, "parts_of_PBEsol's_shift_eV": {"initial_state": 0.2, "final_state": -0.24}, "Ti 2p₃/₂ binding energy from the Fermi level, eV": {"r²SCAN": 455.07, "LAK": 454.92, "PBEsol": 455.55}}, {"atom": "O355", "place": "1.4 Å outside the electrode's outer plane at interface 2", "bonds_angstrom": {"Ti11": 2.178, "Ti15": 2.235, "Zr337": 2.296, "Ti10": 2.298, "Zr342": 2.346}, "bader_charge": -1.43, "O 1s shift, eV": {"r²SCAN": -0.3, "LAK": -0.27, "PBEsol": -0.27}, "parts_of_PBEsol's_shift_eV": {"initial_state": 0.28, "final_state": -0.55}, "O 1s binding energy from the Fermi level, eV": {"r²SCAN": 531.48, "LAK": 531.48, "PBEsol": 531.5}}], "with_the_defect": [{"place": "1.4 Å outside the electrode's outer plane at interface 2", "new_bonds_angstrom": {"Ti8–C375": 2.17, "Ti11–C375": 2.09, "Ti12–C375": 2.11, "Zr339–C375": 2.17, "Zr342–C375": 2.82}, "atoms_with_a_hole": [{"atom": "C375", "which": "added", "place": "1.4 Å outside the electrode's outer plane at interface 2", "bonds_angstrom": {"Ti11": 2.087, "Ti12": 2.111, "Zr339": 2.165, "Ti8": 2.172, "Zr342": 2.822}, "bader_charge": -1.91, "C 1s binding energy from the Fermi level, eV": {"r²SCAN": 282.08, "LAK": 282.03, "PBEsol": 282.45}}, {"atom": "Zr339", "which": "bonded to the added C", "place": "2.7 Å into the orthorhombic Hf₀.₅Zr₀.₅O₂ from the electrode's outer plane at interface 2", "bonds_angstrom": {"O325": 2.095, "C375": 2.165, "O320": 2.195, "O328": 2.212, "O356": 2.257, "O366": 2.26, "O316": 2.408}, "bader_charge": 2.49, "Zr 3d binding energy from the Fermi level, less that of gaseous ZrF₄ from the vacuum, eV": {"r²SCAN": -9.62, "PBEsol": -9.52}, "its_gain_of_electrons_with_the_hole_in_r²SCAN": 0.78, "change_eV": {"PBEsol": -0.7}, "parts_of_PBEsol's_change_eV": {"initial_state": -0.79, "final_state": 0.09}}, {"atom": "Ti11", "which": "bonded to the added C", "place": "in the electrode's outer plane at interface 2", "bonds_angstrom": {"N29": 2.078, "N33": 2.079, "C375": 2.087, "O369": 2.18, "O355": 2.193, "N28": 2.227}, "bader_charge": 1.81, "Ti 2p shift, eV": {"r²SCAN": -0.1, "LAK": -0.09, "PBEsol": -0.11}, "parts_of_PBEsol's_shift_eV": {"initial_state": -0.05, "final_state": -0.06}, "Ti 2p₃/₂ binding energy from the Fermi level, eV": {"r²SCAN": 455.05, "LAK": 454.93, "PBEsol": 455.48}, "change_eV": {"r²SCAN": -0.02, "LAK": 0.01, "PBEsol": -0.07}, "parts_of_PBEsol's_change_eV": {"initial_state": -0.25, "final_state": 0.18}}, {"atom": "O355", "which": "3.0 Å from the defect's centre", "place": "1.4 Å outside the electrode's outer plane at interface 2", "bonds_angstrom": {"Ti11": 2.193, "Ti10": 2.211, "Ti15": 2.214, "Zr337": 2.321, "Zr342": 2.391}, "bader_charge": -1.43, "O 1s shift, eV": {"r²SCAN": -0.49, "LAK": -0.47, "PBEsol": -0.44}, "parts_of_PBEsol's_shift_eV": {"initial_state": 0.17, "final_state": -0.61}, "O 1s binding energy from the Fermi level, eV": {"r²SCAN": 531.29, "LAK": 531.28, "PBEsol": 531.33}, "change_eV": {"r²SCAN": -0.19, "LAK": -0.19, "PBEsol": -0.17}, "parts_of_PBEsol's_change_eV": {"initial_state": -0.11, "final_state": -0.06}}], "near_atoms_angstrom": {"C375": [0.0, 0.0, 0.0], "Ti11": [-0.06, -1.64, 1.28], "Ti12": [1.42, 0.82, 1.33], "Zr339": [-0.13, 1.68, -1.36], "Ti8": [-1.5, 0.85, 1.33], "Zr342": [2.2, -0.96, -1.48], "O316": [0.92, 0.04, -2.77], "O325": [-1.72, 0.71, -2.31], "O368": [2.98, -0.22, 0.24], "O355": [1.43, -2.65, 0.03], "N33": [1.45, -0.9, 2.51], "N30": [-0.05, 1.77, 2.48], "N29": [-1.57, -0.89, 2.49], "O369": [-1.56, -2.67, 0.08], "O366": [-1.58, 2.69, 0.06], "O373": [-3.11, -0.07, 0.21], "O356": [1.27, 2.86, -0.04]}, "PBEsol's initial-state changes of the near atoms' lines, with no hole, eV": {"Ti11 2p": -0.25, "Ti12 2p": -0.11, "Zr339 3d": -0.79, "Ti8 2p": -0.09, "Zr342 3d": -0.02, "O316 1s": -0.16, "O325 1s": -0.09, "O368 1s": -0.09, "O355 1s": -0.11, "N33 1s": -0.04, "N30 1s": -0.05, "N29 1s": -0.01, "O369 1s": -0.08, "O366 1s": -0.05, "O373 1s": -0.07, "O356 1s": -0.1}}], "agreement_of_the_functionals_on_the_changes": {"margin": 0.1, "all methods": {"on_each_atom's_sign": {"agree": 1, "disagree": 0, "too_close_to_tell": 1}, "on_each_pair's_order": {"agree": 0, "disagree": 0, "too_close_to_tell": 1}}, "r²SCAN against PBEsol": {"on_each_atom's_sign": {"agree": 1, "disagree": 0, "too_close_to_tell": 1}, "on_each_pair's_order": {"agree": 0, "disagree": 0, "too_close_to_tell": 1}, "mean_difference": 0.015, "mean_absolute_difference_as_percent_of_the_mean_size": 29.2, "mean_absolute_difference_in_changes_between_atoms_as_percent_of_their_mean_size": null}, "LAK against PBEsol": {"on_each_atom's_sign": {"agree": 1, "disagree": 0, "too_close_to_tell": 1}, "on_each_pair's_order": {"agree": 0, "disagree": 0, "too_close_to_tell": 1}, "mean_difference": 0.03, "mean_absolute_difference_as_percent_of_the_mean_size": 41.7, "mean_absolute_difference_in_changes_between_atoms_as_percent_of_their_mean_size": null}}, "median minutes for one hole on 32 CPUs, with each functional starting from the last one's orbitals": {"PBEsol": 26.1, "r²SCAN": 24.5, "LAK": 23.7}, "run_times": ["single points of the ground state in VASP, in PBEsol, then r²SCAN, then LAK, 2 runs (374 atoms): 3,218 to 4,543 s each on 32 vCPUs (AMD EPYC).", "single points with a core hole in VASP, in PBEsol, then r²SCAN, then LAK, 14 runs (374 atoms): 2,725 to 10,112 s each on 32 vCPUs (AMD EPYC, Intel Xeon)."]}